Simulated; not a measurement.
{"formula": "SrYAgTeSe2", "space_group": "Cmcm", "property": "effective masses", "method": {"name": "r²SCAN+rVV10 without spin–orbit coupling or phonons, as the bare bands' conductivity masses, averaged over each edge's carriers at 300 K", "program": "The DFT code and BoltzTraP2 26.3.1", "known_error": "In our tests against HSE06 with spin–orbit coupling, r²SCAN's mean masses were 8% off for the electrons of 12 semiconductors and 13% off for the holes of nine, which were mostly too light."}, "notes": ["A carrier's mass is the harmonic mean over directions.", "The distance to the next band is the least at one k-point, among the states within 0.1 eV of the edge.", "Spin–orbit coupling on its heavy atoms can change the masses markedly.", "Coordinates of k are in the reciprocal axes of the conventional cell.", "The remaining notes are on the crystal's structure and ground state.", "r²SCAN+rVV10 puts Cu's and Ag's filled d levels too high, so such a compound's gap is typically 0.6 to 1.1 eV too narrow, and can close.", "With spin–orbit coupling a gap in r²SCAN+rVV10 is usually too narrow, so it needn't be nearer the real one than the gap without."], "values": {"electron_mass_mₑ": 0.76, "electron_masses_by_direction_mₑ": {"along a": 0.37, "along c": 1.3, "along b": 2.2}, "electron_density_of_states_mass_mₑ": 1.1, "effective_density_of_conduction_states_at_300_K_per_cm3": 3e+19, "conduction_bottom_at": "zone-boundary point k = (0, 1, 0)", "distance_to_the_next_conduction_band_eV": 0.11, "hole_mass_mₑ": 0.55, "hole_masses_by_direction_mₑ": {"along a": 0.23, "along c": 0.96, "along b": 22}, "hole_density_of_states_mass_mₑ": 1.2, "effective_density_of_valence_states_at_300_K_per_cm3": 3.3e+19, "valence_top_at": "Γ", "distance_to_the_next_valence_band_eV": 0.07}, "structure": {"cell": {"a": 4.195, "b": 14.216, "c": 11.158}, "sites": [["Ag", "4c", 0, 0.4761, 0.25], ["Sr", "4c", 0, 0.7788, 0.25], ["Y", "4a", 0, 0, 0], ["Te", "4c", 0, 0.1014, 0.25], ["Se", "8f", 0, 0.3667, 0.0613]], "relaxed_in": "r²SCAN+rVV10", "starting_structure": "a calculated one from the Open Quantum Materials Database"}, "ground_state": {"method": "r²SCAN+rVV10", "program": "dft", "energy_above_hull_meV_per_atom": 77, "magnetic_order": "none"}, "run_times": {"this_property": ["r²SCAN+rVV10 single point with band energies, 6 runs (12 atoms, 24 k-points): from 10 s (bands at 42 k-points) to 26 s (bands at 320 k-points) on 16 vCPUs (AMD EPYC), summing to 1.8 min.", "BoltzTraP2, band interpolation and Boltzmann transport (12 atoms, 5 bands, 646 irreducible k-points): 22 s on 4 vCPUs (Intel Xeon).", "Together these used 31 vCPU-minutes."]}}